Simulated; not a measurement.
{"formula": "Cd2SeS", "space_group": "P3m1", "property": "refractive index and optical absorption", "method": {"name": "r²SCAN+rVV10 by independent particles, moved to HSE06's gap, without excitons, local fields, phonons or spin–orbit coupling", "program": "dft", "known_error": "In our tests on 54 crystals with direct gaps over 1.2 eV, it missed the refractive index measured below the gap by 3% on average, while Abbe numbers were about a quarter too high, and absorption near the edge was often only half the measured."}, "notes": ["The onsets share the error of HSE06's gap. In our tests on 150 semiconductors to which it gave 1 to 4 eV, HSE06 missed the measured gap by 0.3 eV on average, and was up to about 1 eV too narrow in ionic ones.", "The remaining notes are on the crystal's structure and ground state.", "The gap in r²SCAN+rVV10 is typically 20 to 30% too narrow, by our tests."], "caution": "Some of these results are doubtful; see the notes after them.", "values": {"refractive_index_at_long_wavelengths": 2.38, "electronic_permittivity": 5.66, "refractive_index_at_589_nm": 2.6, "refractive_index_at_589_nm_by_polarisation": {"across c": 2.57, "along c": 2.67}, "birefringence_at_long_wavelengths": 0.01, "birefringence_at_589_nm": 0.1, "abbe_number": null, "onset_of_direct_absorption_at_1_per_μm_eV": 1.78, "onset_above_band_gap_eV": 0.05, "onset_of_direct_absorption_at_10_per_μm_eV": 3.4, "direct_absorption_at_589_nm_per_μm": 3.9, "efficiency_of_an_ideal_solar_cell_0.5_μm_thick_by_direct_absorption_percent": 26.1}, "measured": ["Measured on Cd2SeS (alloy, P63mc): refractive index 2.35 (film, transmission)."], "structure": {"cell": {"a": 4.228, "c": 6.894}, "sites": [["Cd", "1a", 0, 0, 0], ["Cd", "1b", "1/3", "2/3", 0.4784], ["Se", "1a", 0, 0, 0.6159], ["S", "1b", "1/3", "2/3", 0.1107]], "relaxed_in": "r²SCAN+rVV10", "starting_structure": "a calculated one from the Materials Project"}, "ground_state": {"method": "r²SCAN+rVV10", "program": "dft", "energy_above_hull_meV_per_atom": 7, "magnetic_order": "none"}, "notes_on_the_results": {"notes": ["Every transition is moved up by 0.54 eV, which makes the least direct gap 1.73 eV, as in HSE06. That is also its band gap.", "The transition across r²SCAN+rVV10's least direct gap, at Γ, is allowed: its Kane energy 2|p|²/m is 4.9 eV, as a mean over polarisations (7.3 across c and 0.00 along c). That is summed over the 2 transitions within about 0.03 eV of the lowest.", "Some polarisation reaches 1 per μm at 1.76 eV, and at 1.93 eV all of them do, a spread of 0.18 eV. By axis, it is first reached at 1.76 eV across c and 1.93 eV along c.", "Up to 9 eV, the mean ε₂, smoothed, has peaks of 7.5 at 5.5 eV, 8.0 at 7.5 eV and 7.3 at 8.4 eV.", "Light of 589 nm lies above the direct gap, so the index there is the real part of a complex one, which we haven't tested and which can change fast with the wavelength. The mean index doesn't rise from 656 nm to 486, where it is 2.62 and 2.57, so it has no Abbe number.", "Sunlight (AM1.5G) offers 21.6 mA/cm² above the band gap of 1.73 eV, of which a film 500 nm thick on a mirror, with no reflection at its front, absorbs 19.8. With only the radiative loss of a perfect absorber with that gap, a film's efficiency would be 26.1%.", "Spin–orbit coupling, which is left out, narrows the band gap by 0.10 eV, and may move the onsets by as much."]}, "run_times": {"this_property": ["HSE06 single point (4 atoms, 196 k-points): 12 s on 16 vCPUs (AMD EPYC).", "r²SCAN+rVV10 single point with independent-particle optics, 2 runs (4 atoms, 196 k-points): 17 s (1 k-point for the optics, 7 empty bands) and 2.2 min (20 empty bands) on 4 vCPUs.", "Together these used 13 vCPU-minutes."]}}